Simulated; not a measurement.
{"formula": "Mg3Nb2O8", "space_group": "Cmce", "property": "surface energy and band edges", "of": {"face": "(0 1 0)", "termination": "O, with MgNb at 1.53 Å beneath it as cut"}, "method": {"name": "r²SCAN on a slab, with HSE06 for the band edges that are marked so", "program": "dft", "known_error": "In our tests on ten faces, ionisation energies were on average 0.4 eV off in HSE06 and 0.8 in r²SCAN, and up to 1.1 and 1.7 too low (MgO), and seven faces' affinities 0.3 and 0.4 eV off on average, and up to 0.9 and 1.2; the surface energy is untested."}, "notes": ["The band edges are the crystal's own, and leave out the face's states in the gap.", "The cut isn't flat, but goes round some atoms.", "The cut breaks 15.2 Mg–O (2.04 Å) bonds per nm², for the two new faces together.", "The slab is bare and stoichiometric. A learned potential (PET-OMat) chose its cut and starting positions, from which r²SCAN relaxed it, with its middle held. A reconstruction may have been missed.", "The remaining notes are on the crystal's structure and ground state.", "In a wide-gap oxide of Ti, V, Nb, Ta, Mo or W, the gap in r²SCAN is typically 0 to 15% below the measured edge of absorption, by our tests."], "values": {"surface_energy_J_per_m2": 1.42, "ionisation_energy_eV": 8.82, "electron_affinity_eV": 3.82, "ionisation_energy_hse06_eV": 9.62, "electron_affinity_hse06_eV": 3.5, "gap_at_face_eV": 4.13, "filled_surface_states_above_valence_top_eV": 0.86, "tensile_surface_stress_averaged_over_directions_N_per_m": -0.7, "outer_atoms_move_out_from_slab_middle_A": {"O": -0.08}}, "structure": {"cell": {"a": 6.124, "b": 11.861, "c": 8.574}, "sites": [["Mg", "4a", 0, 0, 0], ["Mg", "8e", 0.25, 0.1305, 0.25], ["Nb", "8f", 0, 0.1246, 0.6176], ["O", "8f", 0, 0.0012, 0.2423], ["O", "8f", 0, 0.2434, 0.2322], ["O", "16g", 0.2418, 0.1162, 0.4917]], "relaxed_in": "r²SCAN", "starting_structure": "a guess, made by putting other elements into another crystal's structure, and relaxing or resizing it with learned potentials", "slab": {"atoms": 78, "thickness_A": 17.8, "surface_cell": {"a": 6.12, "b": 8.57, "gamma": 90.0}}}, "ground_state": {"method": "r²SCAN", "program": "dft", "energy_above_hull_meV_per_atom": 46, "magnetic_order": "none"}, "notes_on_the_results": {"notes": ["Another cut of this face gives 1.43 J/m²."]}, "run_times": {"this_property": ["The learned potential PET-OMat, first guess at the structure, which DFT may not use (26 atoms): 8 s on 4 vCPUs (Intel Xeon).", "The learned potential PET-OMat, screening and relaxations of candidate slabs, 5 runs: from 1.9 min (at most 128 atoms, 1 face) to 14 min (at most 128 atoms, 12 faces) on 16 vCPUs, summing to 30 min.", "r²SCAN relaxation in a fixed cell, 8 runs (cell with vacuum): from 14 s (52 atoms, 6 k-points, 6 steps) to 39 s (78 atoms, 6 k-points, 6 steps) on 16 vCPUs, summing to 3.6 min.", "r²SCAN single point, 8 runs (cell with vacuum): from 12 s (52 atoms, 12 k-points) to 28 s (78 atoms, 12 k-points) on 16 vCPUs, summing to 2.5 min.", "r²SCAN single point, 7 runs: from 17 s (26 atoms, 36 k-points) to 68 s (52 atoms, 4 k-points, cell with vacuum) on 4 vCPUs, summing to 4.2 min.", "r²SCAN single point with band energies, 4 runs (78 atoms, cell with vacuum): from 27 s (12 k-points, bands at 16 k-points) to 57 s (9 k-points, bands at 16 k-points) on 16 vCPUs (AMD EPYC), summing to 3.0 min.", "r²SCAN single point with band energies, 2 runs (26 atoms, bands at 1 k-point): 12 s (3×3×3 k-mesh) and 15 s (32 k-points) on 4 vCPUs (Intel Xeon).", "HSE06 single point with band energies (26 atoms, 3×3×3 k-mesh, bands at 4 k-points): 16 s on 16 vCPUs (AMD EPYC).", "HSE06 single point, 4 runs (52 atoms, 4 k-points, cell with vacuum): 40 to 97 s each on 16 vCPUs, summing to 4.1 min.", "Together these used 12 vCPU-hours.", "These runs were for 4 cuts of its faces together."]}}